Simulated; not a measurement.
{"formula": "Ba3YMnS6", "space_group": "R-3c", "property": "surface energy and work function", "of": {"face": "(0 1 -1 2)", "terminations": ["half a plane of Ba, with S at 0.42 Å beneath it as cut", "half a plane of Ba, with S at 0.75 Å beneath it as cut"]}, "method": {"name": "r²SCAN+rVV10 on a slab", "program": "dft", "known_error": "In our r²SCAN tests on four faces of Fe and Ni, work functions were 0.25 to 1.0 eV too low, and Fe's mean surface energy matched measurement; other magnets' are untested."}, "notes": ["The slab was started in the crystal's magnetic order, and no other was tried at the face.", "The surface stress is rough: in our test on one face of a metal, it went from 0.8 to 1.9 N/m with the mesh and the thickness.", "The moments are sizes, for each element's outermost atoms, however deep those lie. Each is within a sphere whose radius is about 0.4 of its atom's shortest bond, so a change in that bond at the face changes the value by that alone.", "The cut leaves half of one plane on each side, and a face that ends in a whole plane can have very different values.", "The cut breaks 14.2 Ba–S (3.18 to 3.31 Å), 4.0 Mn–S (2.51 Å) and 2.0 Y–S (2.73 Å) bonds per nm², for the two new faces together.", "The slab's two sides differ, so its energy and stress are their means, and any pair of numbers is in the order of the terminations.", "The slab is bare and stoichiometric. A learned potential (PET-OMat) chose its cut and starting positions, from which r²SCAN+rVV10 relaxed it, with its middle held. A reconstruction may have been missed, and no other thickness was tried.", "The remaining notes are on the crystal's structure and ground state.", "Without a U, r²SCAN+rVV10 can turn an insulating sulfide or selenide with moments into a metal, as r²SCAN did GaV₄S₈ in our tests, though most such metals had no gap in HSE06 either.", "r²SCAN+rVV10 can give a metal moments that are too large, or that the real one lacks, and can choose the wrong order."], "caution": "The crystal's structure or ground state is in some doubt; see the notes after the results.", "values": {"mean_surface_energy_J_per_m2": 0.9, "work_function_eV": [4.03, 4.04], "mean_tensile_surface_stress_averaged_over_directions_N_per_m": 0.4, "outer_atoms_move_out_from_slab_middle_A": [{"Ba": -0.19}, {"Ba": -0.27}], "moment_within_spheres_of_topmost_atoms_μB": [{"Mn": {"least": 3.42, "greatest": 3.99}}, {"Mn": {"least": 3.48, "greatest": 3.89}}], "their_moment_within_spheres_in_the_crystal_μB": [{"Mn": 3.84}, {"Mn": 3.84}]}, "structure": {"cell": {"a": 11.977, "c": 13.544}, "sites": [["Ba", "18e", 0.379, 0, 0.25], ["Y", "6a", 0, 0, 0.25], ["Mn", "6b", 0, 0, 0], ["S", "36f", 0.0275, 0.1787, 0.3873]], "relaxed_in": "r²SCAN+rVV10", "starting_structure": "a guess, made by putting other elements into another crystal's structure, and relaxing or resizing it with learned potentials", "slab": {"atoms": 88, "thickness_A": 11.3, "surface_cell": {"a": 11.98, "b": 16.52, "gamma": 90.0}}}, "ground_state": {"method": "r²SCAN+rVV10", "program": "dft", "energy_above_hull_meV_per_atom": 0, "magnetic_order": "ferromagnetic"}, "notes_on_the_results": {"notes": ["Another cut of this face gives 0.87 J/m², as the mean of its two sides.", "The remaining notes are on the crystal's structure and ground state.", "The Mn ions lie on a symmetry axis and, by a rough count from the net moment, may have their d level partly filled. Uniform strains that split it led to no clearly lower state, but no run started from a Jahn–Teller distortion that alternates from ion to ion. So r²SCAN+rVV10 could have missed a gap that needs such a distortion, or an order of the orbitals or charges.", "The ground state's Fermi level lies about 0.3 eV above a gap of about 0.7 eV, with 2 electrons between them for every 22 atoms, and about 0.3 eV below a gap of about 0.9 eV, with 2 holes between them for every 22 atoms."]}, "run_times": {"this_property": ["The learned potential PET-OMat, first guess at the structure, which DFT may not use (22 atoms): 9 s on 4 vCPUs (AMD EPYC).", "The learned potential PET-OMat, screening and relaxations of candidate slabs, 4 runs: from 1.7 min (at most 96 atoms, 1 face) to 6.6 min (at most 96 atoms, 12 faces) on 16 vCPUs (AMD EPYC), summing to 15 min.", "r²SCAN+rVV10 relaxation in a fixed cell, 6 runs (44 atoms, spin-polarised, cell with vacuum): from 1.9 min (20 k-points, 5 steps) to 4.0 min (20 k-points, 6 steps) on 16 vCPUs (AMD EPYC), summing to 19 min.", "r²SCAN+rVV10 relaxation in a fixed cell (88 atoms, 12 k-points, spin-polarised, cell with vacuum, 5 steps): 5.2 min on 32 vCPUs (AMD EPYC).", "r²SCAN+rVV10 single point, 11 runs (spin-polarised): from 72 s (22 atoms, 392 k-points) to 6.4 min (88 atoms, 20 k-points, cell with vacuum) on 16 vCPUs (AMD EPYC), summing to 33 min.", "r²SCAN+rVV10 single point with band energies (44 atoms, 35 k-points, bands at 14 k-points, spin-polarised, cell with vacuum): 3.0 min on 16 vCPUs (AMD EPYC).", "Together these used 21 vCPU-hours.", "These runs were for 7 cuts of its faces together."]}}